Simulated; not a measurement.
{"formula": "LaScAg", "space_group": "P4/nmm", "property": "Bader charges", "method": {"name": "r²SCAN, with Bader's analysis of the density", "program": "our DFT code", "known_error": "In our tests on over 100 crystals, our DFT code's and VASP's mean charges of an element differed by 0.01 e in the median, and by about 0.3 e at most, in perchlorates, where our DFT code's match a calculation with all the electrons."}, "notes": ["A Bader charge is not an oxidation state: in a salt it's usually smaller, and in an alloy it also counts how the atoms share the space.", "Our own script averages the atoms' charges, and gives any maximum of the density on a bond between two like atoms of a non-metal or metalloid to those atoms.", "Electrons between the atoms, as in an electride, count as an atom's unless the density has a maximum there."], "values": {"mean_charges_e": {"La": 1.03, "Sc": 1.36, "Ag": -2.39}, "mean_basin_volumes_Å3": {"La": 29.3, "Sc": 14.0, "Ag": 38.3}}, "structure": {"origin_choice": 2, "cell": {"a": 4.772, "c": 7.167}, "sites": [["La", "2c", 0.25, 0.25, 0.379], ["Sc", "2a", 0.75, 0.25, 0], ["Ag", "2c", 0.25, 0.25, 0.7906]], "relaxed_in": "r²SCAN", "starting_structure": "a calculated one from the Alexandria database"}, "ground_state": {"method": "r²SCAN", "program": "our DFT code", "energy_above_hull_meV_per_atom": 11, "magnetic_order": "none"}, "run_times": {"this_property": ["Our DFT code, r²SCAN single point with Bader charges (6 atoms, 576 k-points): 20 s on 4 vCPUs (AMD EPYC)."]}}